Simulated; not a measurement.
{"formula": "BaCuSeF", "space_group": "P4/nmm", "property": "the gap in a hybrid whose exact exchange follows the crystal's screening at every distance", "method": {"name": "a range-separated dielectric-dependent hybrid, starting from the crystal as relaxed in r²SCAN", "program": "dft", "run_in": "DD-RSH-CAM with spin–orbit coupling", "in_general": "DD-RSH-CAM (Chen et al., 2018, Phys. Rev. Materials 2, 073803) has full exact exchange at short range, and at long range a share 1/ε∞, by r²SCAN. Elements beyond Ni bring spin–orbit coupling, except beside some lanthanides. Zero-point motion is omitted. On 37 semiconductors without O or Cu, at measured cells, its mean error was 0.16 eV, and plain HSE06's 0.22. Many oxides' gaps are 0.5 to 1 eV too wide. The DFT code gives the permittivity, the screening and the levels. Our own scripts fit the range, and find the band edges, taking levels between the k-mesh's points from a like hybrid of shorter range.", "caveats": ["In our tests DD-RSH-CAM gives Cu₂O its measured gap, but makes those of CuCl, CuBr and CuI 0.5 to 0.8 eV too wide."]}, "notes": ["The DFT code calculated the crystal as relaxed in r²SCAN, with no atom moved, and made its orbitals self-consistent in the dielectric-dependent hybrid DD-RSH-CAM. Here its share of exact exchange falls from 100% at short range to 18.4% at long range, and the rest is PBE's. The share is half way down when two electrons are 0.37 Å apart.", "In our tests DD-RSH-CAM gives Cu₂O its measured gap, but makes those of CuCl, CuBr and CuI 0.5 to 0.8 eV too wide."], "values": {"band_gap_by_DD-RSH-CAM_in_eV": 3.32, "excess_of_the_least_direct_gap_over_the_band_gap_by_DD-RSH-CAM_in_eV": 0, "electronic_permittivity_by_r²SCAN": 5.45, "inverse_range_of_the_screening_in_Å⁻¹": 1.29}, "structure": {"origin_choice": 2, "cell": {"a": 4.221, "c": 9.17}, "sites": [["Ba", "2c", 0.25, 0.25, 0.3288], ["Cu", "2a", 0.75, 0.25, 0], ["Se", "2c", 0.25, 0.25, 0.8483], ["F", "2b", 0.75, 0.25, 0.5]], "relaxed_in": "r²SCAN", "starting_structure": "a calculated one from the Materials Project"}, "notes_on_the_results": {"notes": ["The share at long range is the inverse of the electronic permittivity, which by perturbation theory in r²SCAN is 5.45, the mean of the principal values 4.26, 6.04 and 6.04.", "The inverse range, μ = 1.29 Å⁻¹, is fitted to the screening, as calculated at 666 wavevectors in the random-phase approximation on r²SCAN's bands.", "Band gap in DD-RSH-CAM, with spin–orbit coupling: 3.32 eV, direct, at Γ. Without the coupling the band gap is 3.42 eV."]}, "run_times": {"this_calculation": ["r²SCAN DFPT permittivity and Born charges with their ground state (8 atoms, 100 k-points, further k-points of its own for the field's response): 78 s on 4 vCPUs (AMD EPYC).", "RPA@r²SCAN dielectric matrix at one q-point with its ground state (8 atoms, 4 k-points, 682 empty bands, 150 eV screening cutoff): 12 s on 16 vCPUs (AMD EPYC).", "DD-RSH-CAM single point (8 atoms, 64 k-points): 38 s on 16 vCPUs (AMD EPYC).", "r²SCAN+SOC single point with band energies (8 atoms, 75 k-points, with a search for the band edges over many further k-points): 8 s on 16 vCPUs (Intel Xeon).", "DD-RSH-CAM+SOC single point (8 atoms, 64 k-points): 2.2 min on 16 vCPUs (AMD EPYC).", "Together these used 56 vCPU-minutes."]}}